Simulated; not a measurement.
{"formula": "TiS3", "space_group": "P2_1/m", "property": "the electronic and static permittivities, Born charges and optical vibrations at Γ", "method": {"name": "the dielectric response, starting from the crystal as relaxed in r²SCAN", "program": "our DFT code", "run_in": "r²SCAN", "as_run": ["Our DFT code calculated the response to a field and the vibrations at Γ by perturbation theory in r²SCAN, for the relaxed crystal. The k-mesh may be coarse for the vibrations. It wasn't refined further, since a small error in their forces would change the static permittivity by under 4%."], "by_quantity": ["birefringence: r²SCAN, of the electrons alone, at long wavelengths; in size", "refractive index: r²SCAN, of the electrons alone, at long wavelengths"], "in_general": "Perturbation theory gives the electronic permittivity and, except in most magnets, the Born charges. Where it can't take the ground state's functional, another stands in. Harmonic vibrations give the ions' part. Against measurements, r²SCAN's electronic permittivity was typically 5% off (HSE06's 2%), at worst 31% high or 66% low, and the top frequency 3%. Across 120 crystals, r²SCAN's static permittivity was typically 4% off below 20, and 21% above. Our DFT code gives the electrons' response and force constants. A repeat uses VASP. Our own scripts take slopes where runs give only forces or Berry phases, impose symmetry and sum rules, find the modes, and apply Gonze and Lee's formulas.", "caveats": ["In our tests r²SCAN's ε∞ was 7% above measurement in GaAs, but 29% in Cu₂O, whose band edge has d states."]}, "notes": ["Our DFT code calculated the response to a field and the vibrations at Γ by perturbation theory in r²SCAN, for the relaxed crystal. The k-mesh may be coarse for the vibrations. It wasn't refined further, since a small error in their forces would change the static permittivity by under 4%."], "caution": "Some of these results are doubtful; see the notes after them.", "values": {"electronic_permittivity": 9.12, "static_permittivity": 13.0, "refractive_index": 3.02, "birefringence": 1.119, "lowest_optical_vibration_at_Γ_in_cm⁻¹": 82, "highest_vibration_at_Γ_without_the_longitudinal_shift_in_cm⁻¹": 573, "highest_vibration_at_Γ_with_the_longitudinal_shift_in_cm⁻¹": 573}, "structure": {"cell": {"a": 5.037, "b": 3.415, "c": 9.045, "beta": 97.44}, "sites": [["Ti", "2e", 0.2156, 0.25, 0.3515], ["S", "2e", 0.0257, 0.25, 0.8154], ["S", "2e", 0.6222, 0.25, 0.8163], ["S", "2e", 0.7385, 0.25, 0.4514]], "relaxed_in": "r²SCAN", "starting_structure": "a measured one from the Crystallography Open Database"}, "notes_on_the_results": {"notes": ["Electronic permittivity ε∞, with the ions held: 12.34 along b, and from 5.73 to 9.30 in the plane of a and c, with a mean of 9.12. Well below the gap and above the vibrations, the mean gives a refractive index of 3.020, and the birefringence is 1.119. Light that passes straight through the layers has indices of 3.050 and 3.512, which differ by 0.462. In r²SCAN, whose gaps are usually too narrow, the least direct gap is only 0.49 eV, so the index and the figures that follow from it may be too large. In our tests r²SCAN's ε∞ was 7% above measurement in GaAs, but 29% in Cu₂O, whose band edge has d states.", "Born charges in e, as means over directions: Ti +3.12 (principal values +1.38, +2.23 and +5.75), S1 −0.70 (principal values −1.53, −0.74 and +0.15), S2 −0.66 (principal values −1.56, −0.66 and +0.23), S3 −1.75 (principal values −2.67, −1.82 and −0.76).", "Static permittivity, with the ions free and the cell held: 21.6 along b, and from 6.02 to 11.3 in the plane of a and c, with a mean of 13.0. For a field straight across the layers it is 6.02. Of the 3.86 that the ions add to the mean, 3.09 comes from the vibration at 270 cm⁻¹ (kinetic energy 66% Ti and 34% S) and 0.36 from that at 198 cm⁻¹ (98% S). The polar vibrations' mean frequency, weighted by what each adds and taken over inverse squares, is 264 cm⁻¹.", "Optical vibrations at Γ, without the longitudinal shift, run from 82 to 573 cm⁻¹, and number 21. The lowest one's kinetic energy is 100% S, and the highest one's 98% S. With the field that a long polar wave brings, the highest frequency in any direction is 573 cm⁻¹."], "on_the_method": {"caveats": ["In r²SCAN, whose gaps are usually too narrow, the least direct gap is only 0.49 eV, so the index and the figures that follow from it may be too large."]}}, "run_times": {"this_calculation": ["Our DFT code, r²SCAN DFPT Γ-point phonons, permittivity and Born charges with their ground state (8 atoms, 252 k-points, 990-point k-mesh for the density and further k-points of its own for the field's response): 2.2 min on 16 vCPUs (AMD EPYC)."]}}